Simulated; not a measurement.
{"material": "amorphous Er₀.₅Sc₀.₅O₀.₉₁N₀.₃₉ on GaAs", "family": "amorphous insulators on silicon, germanium and other cubic channels", "design": {"channel": "GaAs", "host": "Sc", "guest": "Er", "share": 0.5, "nitrogen": 0.3}, "what": "one periodic stack of amorphous Er₀.₅Sc₀.₅O₀.₉₁N₀.₃₉ and GaAs(001), with two interfaces", "formula": "Er29Ga48Sc29As40N26O60", "method": "A stack is periodic, with two abrupt interfaces on GaAs(001), and has no native oxide, interlayer, hydrogen or fixed charge. Both of the channel's faces end in Ga. The insulator has just enough extra anions to take the electrons of the faces' cut bonds. The insulator was melted and quenched between the faces by the learned potential PET-MAD, with every mass set to 25 u, under restraints that keep the channel whole, its back bonds free of anions, the anions apart and the film unpolarised. Then r²SCAN relaxed it for up to about eight steps at one k-point, with the channel's inner planes held, and lined up the two sides by the potentials at their atoms. The insulator's edges are medians over 6 cells of the glass alone, which PET-MAD quenched and r²SCAN relaxed. They are from PBE0 with 1/ε∞ of exact exchange, in one snapshot of PET-MAD's zero-point and 300 K vibrations. The channel's edges are HSE06's at r²SCAN's lattice, with the valence edge raised as spin–orbit coupling raises r²SCAN's. The code is our DFT code, but for the channel's lattice and spin–orbit shift and the glass's ε∞, which are VASP's.", "check_against_measurements": {"summary": "This method failed its check, against internal photoemission from one group on 12 channels and photoemission from seven groups on silicon. Between channels, a change in the insulator's conduction edge over the channel's valence edge was 0.68 eV off (root mean square), where 0.5 was allowed and predicting no change gives 0.70. A change of insulator was 0.69 eV off for electrons, against 0.64, and 0.87 for holes, against 0.92. Without silica, both were about twice as far off as predicting no change. Against internal photoemission, the conduction edges of insulators other than silica lay 0.5 eV too low on silicon, on average, and 0.5 eV too high on germanium. Barriers for holes were 0.7 eV too high on average, and Al₂O₃'s and HfO₂'s on silicon 0.9 to 2.3 eV too high. Nine of the alloy channels weren't compared, SiGe among them. The channel's gap, which the barrier for electrons subtracts, is unchecked, as are the density, the permittivity and the bonds.", "properties": {}}, "known_limit": "Where our DFT code holds a lanthanide's 4f shell in the core, it uses pslibrary's PAW files with an added f projector. That projector was set by agreement with VASP, so a repeat in VASP isn't wholly independent.", "caveats": ["The potential feels no long-range field, and it sets where the ions near the interface end up, and so the interface's dipole. Melting eight pairs again in r²SCAN moved their mean barriers by up to 0.7 eV, and the standard errors leave that out.", "A stack has a gap if r²SCAN gives it over 0.3 eV at its one k-point. The others are averaged in, and the mean is unsound if they are the majority.", "The learned potential treated Er as Y. DFT has Er with its 4f shell in the core, so the edges leave out any 4f levels.", "By our own rule, a cell is partly crystallised if its cations' strongest Bragg peak is over half a perfect crystal's. Glassy ones have 0.15 to 0.4 of it, and some lie between.", "The hybrid's gaps of these glasses can miss those of real films by about 2 eV either way. Silica's is 9.9 eV against a measured 8.9 (Afanas'ev and Stesmans, 2000)."], "this_stack": {"electron_barrier_ev": 1.654, "hole_barrier_ev": 0.848, "r2scan_gap_at_one_k_point_ev": 0.041}, "mean_of_all_stacks": {"electron_barrier_ev": 1.32, "hole_barrier_ev": 1.184, "percent_with_a_gap": 80.0}, "partly_crystallised": false, "strongest_bragg_peak_of_the_cations": 0.176, "mean_atom_of_the_channel_faces": {"bonds_to_insulator_anions": 1.688, "bonds_to_insulator_cations": 0.188, "bonds_along_the_face": 0.125, "share_with_under_four_bonds": 0.25}, "largest_force_left_ev_angstrom": 0.095, "quench_ps": 13.8, "structure_from_learned_potential": {"lattice_angstrom": [[11.336, 0.0, 0.0], [0.0, 11.336, 0.0], [0.0, 0.0, 32.491]], "sites_fractional": [["Ga", 0.0651, 0.0547, 0.4432], ["Ga", 0.2417, 0.192, 0.4556], ["Ga", 0.9824, 0.4998, 0.4245], ["Ga", 0.2969, 0.7786, 0.4469], ["Ga", 0.4955, 0.9792, 0.4417], ["Ga", 0.7692, 0.2868, 0.4351], ["Ga", 0.5388, 0.5423, 0.4456], ["Ga", 0.7468, 0.7599, 0.4245], ["As", 0.1406, 0.3727, 0.3985], ["As", 0.3838, 0.1294, 0.3997], ["As", 0.1358, 0.8796, 0.3992], ["As", 0.3864, 0.6337, 0.3976], ["As", 0.6262, 0.3921, 0.394], ["As", 0.8847, 0.1287, 0.3979], ["As", 0.6173, 0.886, 0.3875], ["As", 0.8713, 0.6319, 0.3826], ["Ga", 0.0087, 0.2568, 0.3521], ["Ga", 0.2576, 0.0038, 0.3525], ["Ga", 0.0105, 0.7597, 0.3488], ["Ga", 0.2539, 0.503, 0.3528], ["Ga", 0.5031, 0.2548, 0.3521], ["Ga", 0.7575, 0.0081, 0.3499], ["Ga", 0.4981, 0.7504, 0.3483], ["Ga", 0.7478, 0.4989, 0.3458], ["As", 0.125, 0.125, 0.3053], ["As", 0.375, 0.375, 0.3053], ["As", 0.125, 0.625, 0.3053], ["As", 0.375, 0.875, 0.3053], ["As", 0.625, 0.125, 0.3053], ["As", 0.875, 0.375, 0.3053], ["As", 0.625, 0.625, 0.3053], ["As", 0.875, 0.875, 0.3053], ["Ga", 0.0, 0.0, 0.2617], ["Ga", 0.25, 0.25, 0.2617], ["Ga", 0.0, 0.5, 0.2617], ["Ga", 0.25, 0.75, 0.2617], ["Ga", 0.5, 0.0, 0.2617], ["Ga", 0.75, 0.25, 0.2617], ["Ga", 0.5, 0.5, 0.2617], ["Ga", 0.75, 0.75, 0.2617], ["As", 0.125, 0.375, 0.2181], ["As", 0.375, 0.125, 0.2181], ["As", 0.125, 0.875, 0.2181], ["As", 0.375, 0.625, 0.2181], ["As", 0.625, 0.375, 0.2181], ["As", 0.875, 0.125, 0.2181], ["As", 0.625, 0.875, 0.2181], ["As", 0.875, 0.625, 0.2181], ["Ga", 0.0, 0.25, 0.1745], ["Ga", 0.25, 0.0, 0.1745], ["Ga", 0.0, 0.75, 0.1745], ["Ga", 0.25, 0.5, 0.1745], ["Ga", 0.5, 0.25, 0.1745], ["Ga", 0.75, 0.0, 0.1745], ["Ga", 0.5, 0.75, 0.1745], ["Ga", 0.75, 0.5, 0.1745], ["As", 0.125, 0.125, 0.1308], ["As", 0.375, 0.375, 0.1308], ["As", 0.125, 0.625, 0.1308], ["As", 0.375, 0.875, 0.1308], ["As", 0.625, 0.125, 0.1308], ["As", 0.875, 0.375, 0.1308], ["As", 0.625, 0.625, 0.1308], ["As", 0.875, 0.875, 0.1308], ["Ga", 0.0025, 0.999, 0.0872], ["Ga", 0.2444, 0.255, 0.089], ["Ga", 1.0, 0.5056, 0.0869], ["Ga", 0.246, 0.7522, 0.0861], ["Ga", 0.4986, 0.0012, 0.0876], ["Ga", 0.7424, 0.2531, 0.0869], ["Ga", 0.5031, 0.4966, 0.086], ["Ga", 0.7467, 0.7513, 0.0875], ["As", 0.126, 0.3778, 0.0406], ["As", 0.3734, 0.1355, 0.0482], ["As", 0.1124, 0.8648, 0.0417], ["As", 0.3806, 0.6222, 0.0362], ["As", 0.6224, 0.3744, 0.0399], ["As", 0.8726, 0.1307, 0.0432], ["As", 0.6109, 0.8673, 0.0407], ["As", 0.8657, 0.6218, 0.0458], ["Ga", 0.9461, 0.3054, 0.0058], ["Ga", 0.2388, 0.0137, 0.0115], ["Ga", 0.9577, 0.7366, 0.9925], ["Ga", 0.2961, 0.4509, 0.9994], ["Ga", 0.4807, 0.2588, 0.9991], ["Ga", 0.7798, 0.96, 0.0117], ["Ga", 0.544, 0.7044, 0.9886], ["Ga", 0.7534, 0.5004, 0.9963], ["O", 0.3416, 0.3475, 0.8402], ["O", 0.7327, 0.699, 0.7812], ["N", 0.369, 0.3503, 0.9611], ["Er", 0.2971, 0.2806, 0.677], ["Er", 0.609, 0.8398, 0.7556], ["O", 0.9244, 0.7774, 0.5407], ["Sc", 0.7653, 0.5387, 0.6719], ["O", 0.8787, 0.6098, 0.6164], ["O", 0.8218, 0.7146, 0.6884], ["Sc", 0.7171, 0.376, 0.7507], ["O", 0.4333, 0.959, 0.5634], ["O", 0.8965, 0.377, 0.4524], ["O", 0.5456, 0.16, 0.9587], ["O", 0.1486, 0.4027, 0.9155], ["O", 0.067, 0.7243, 0.7219], ["O", 0.5466, 0.7005, 0.7119], ["O", 0.471, 0.7771, 0.8057], ["Er", 0.2636, 0.7529, 0.9605], ["Er", 0.9542, 0.0547, 0.8455], ["Sc", 0.6231, 0.5717, 0.9067], ["Sc", 0.399, 0.1876, 0.8179], ["Sc", 0.0308, 0.9153, 0.745], ["O", 0.0168, 0.0583, 0.7833], ["O", 0.4833, 0.589, 0.8682], ["O", 0.1962, 0.3714, 0.6229], ["O", 0.1783, 0.9385, 0.5574], ["Er", 0.0206, 0.7803, 0.4836], ["N", 0.6647, 0.6137, 0.9662], ["Sc", 0.9572, 0.4393, 0.5072], ["Er", 0.3151, 0.4795, 0.8905], ["Sc", 0.3437, 0.9156, 0.797], ["Sc", 0.778, 0.8261, 0.9184], ["O", 0.1351, 0.885, 0.653], ["Sc", 0.7708, 0.9684, 0.6627], ["N", 0.3171, 0.1913, 0.5089], ["Sc", 0.4905, 0.2578, 0.9122], ["Sc", 0.3058, 0.0081, 0.523], ["Sc", 0.2513, 0.002, 0.8787], ["Sc", 0.5344, 0.8652, 0.5225], ["Sc", 0.8507, 0.1979, 0.5949], ["Sc", 0.8401, 0.7639, 0.8304], ["O", 0.6434, 0.2136, 0.7516], ["O", 0.4473, 0.5075, 0.7705], ["Sc", 0.7719, 0.6969, 0.5073], ["Sc", 0.7442, 0.7464, 0.6023], ["Er", 0.2102, 0.3189, 0.5554], ["O", 0.6537, 0.9926, 0.7153], ["Er", 0.9635, 0.3285, 0.6995], ["N", 0.9796, 0.6317, 0.8407], ["O", 0.786, 0.1343, 0.8356], ["O", 0.4935, 0.0199, 0.7878], ["N", 0.917, 0.9962, 0.7035], ["Er", 0.7952, 0.0322, 0.4853], ["O", 0.3423, 0.9251, 0.981], ["O", 0.876, 0.2792, 0.7562], ["Er", 0.0802, 0.7464, 0.8872], ["Sc", 0.395, 0.7492, 0.8693], ["O", 0.006, 0.9897, 0.4917], ["O", 0.1304, 0.1046, 0.9807], ["O", 0.4066, 0.6797, 0.6016], ["Sc", 0.4516, 0.5357, 0.7076], ["Sc", 0.4999, 0.7433, 0.6531], ["O", 0.2648, 0.0706, 0.8219], ["O", 0.0876, 0.1043, 0.8936], ["O", 0.221, 0.6988, 0.4892], ["O", 0.42, 0.9302, 0.8757], ["N", 0.4686, 0.175, 0.6689], ["O", 0.6084, 0.393, 0.9049], ["N", 0.8742, 0.4064, 0.9706], ["Er", 0.9788, 0.484, 0.9169], ["Er", 0.939, 0.4551, 0.8067], ["O", 0.9563, 0.8042, 0.784], ["O", 0.7414, 0.928, 0.7996], ["O", 0.2314, 0.8238, 0.8376], ["O", 0.8322, 0.0739, 0.5488], ["O", 0.2925, 0.4321, 0.716], ["Er", 0.1959, 0.2284, 0.9352], ["O", 0.1424, 0.4166, 0.5051], ["O", 0.6946, 0.2224, 0.4798], ["Er", 0.0281, 0.4782, 0.6133], ["N", 0.8675, 0.8761, 0.9747], ["O", 0.1421, 0.6492, 0.6137], ["N", 0.3126, 0.655, 0.6851], ["O", 0.8547, 0.5046, 0.7337], ["N", 0.7164, 0.4424, 0.8085], ["Sc", 0.2674, 0.832, 0.6948], ["O", 0.5494, 0.1884, 0.8588], ["Er", 0.8003, 0.0906, 0.7573], ["N", 0.3896, 0.8884, 0.6532], ["O", 0.6369, 0.8599, 0.6355], ["Sc", 0.0551, 0.0505, 0.6655], ["Er", 0.5144, 0.0199, 0.627], ["Sc", 0.5086, 0.1261, 0.7298], ["Er", 0.7723, 0.4586, 0.5806], ["Er", 0.9945, 0.7405, 0.6522], ["O", 0.3429, 0.1325, 0.9095], ["O", 0.8081, 0.5303, 0.522], ["N", 0.3486, 0.2208, 0.7587], ["N", 0.1399, 0.508, 0.7775], ["O", 0.7113, 0.1118, 0.6315], ["N", 0.3867, 0.8933, 0.4761], ["N", 0.2638, 0.6592, 0.9004], ["O", 0.8785, 0.871, 0.6206], ["Sc", 0.1703, 0.5619, 0.7133], ["Er", 0.1222, 0.6941, 0.7952], ["O", 0.9084, 0.3741, 0.8663], ["N", 0.8204, 0.3676, 0.6477], ["N", 0.3195, 0.4839, 0.5598], ["O", 0.6572, 0.9461, 0.9085], ["O", 0.4321, 0.4396, 0.65], ["Sc", 0.2994, 0.5372, 0.6224], ["Er", 0.0199, 0.9816, 0.9436], ["Sc", 0.3027, 0.4075, 0.7776], ["N", 0.8291, 0.8336, 0.4658], ["N", 0.5994, 0.36, 0.5727], ["N", 0.2253, 0.9334, 0.7478], ["O", 0.7247, 0.6944, 0.877], ["Er", 0.2659, 0.8174, 0.6018], ["Er", 0.626, 0.0116, 0.8443], ["Er", 0.5126, 0.5537, 0.5628], ["O", 0.1735, 0.8925, 0.9227], ["O", 0.6533, 0.6553, 0.4568], ["Er", 0.9763, 0.9551, 0.5651], ["O", 0.6035, 0.9901, 0.4868], ["O", 0.9949, 0.5915, 0.4714], ["O", 0.9897, 0.1083, 0.6132], ["N", 0.6405, 0.7388, 0.5483], ["Er", 0.7249, 0.3109, 0.8565], ["O", 0.6489, 0.5977, 0.6237], ["Er", 0.5336, 0.2954, 0.5119], ["Sc", 0.281, 0.5298, 0.5015], ["Sc", 0.1901, 0.1188, 0.7574], ["O", 0.4658, 0.7632, 0.9411], ["Er", 0.4832, 0.9738, 0.9388], ["N", 0.9443, 0.3545, 0.5656], ["Er", 0.581, 0.5888, 0.8068], ["Sc", 0.8752, 0.6775, 0.7422], ["N", 0.4715, 0.4809, 0.4931], ["N", 0.1254, 0.1856, 0.7004], ["Er", 0.5933, 0.3203, 0.6454], ["N", 0.9168, 0.8862, 0.8818], ["O", 0.0438, 0.4947, 0.6794], ["O", 0.6254, 0.4501, 0.7012], ["N", 0.0371, 0.6716, 0.9486]]}, "structure_after_r2scan": {"lattice_angstrom": [[11.336, 0.0, 0.0], [0.0, 11.336, 0.0], [0.0, 0.0, 32.491]], "sites_fractional": [["Ga", 0.065, 0.046, 0.4461], ["Ga", 0.2446, 0.1781, 0.4607], ["Ga", 0.9771, 0.495, 0.4276], ["Ga", 0.2952, 0.7709, 0.4481], ["Ga", 0.4968, 0.9675, 0.445], ["Ga", 0.7692, 0.2761, 0.437], ["Ga", 0.5402, 0.5322, 0.4473], ["Ga", 0.7453, 0.7527, 0.4262], ["As", 0.1386, 0.373, 0.3987], ["As", 0.3859, 0.1235, 0.4009], ["As", 0.1381, 0.875, 0.3994], ["As", 0.3874, 0.6284, 0.3979], ["As", 0.6274, 0.3858, 0.3949], ["As", 0.8879, 0.1234, 0.3982], ["As", 0.6168, 0.8822, 0.3882], ["As", 0.8719, 0.6279, 0.3832], ["Ga", 0.0084, 0.2563, 0.3528], ["Ga", 0.2575, 0.003, 0.3532], ["Ga", 0.0105, 0.759, 0.3501], ["Ga", 0.2522, 0.5019, 0.3534], ["Ga", 0.5022, 0.2522, 0.353], ["Ga", 0.7573, 0.0072, 0.3511], ["Ga", 0.4965, 0.7478, 0.3488], ["Ga", 0.7459, 0.4966, 0.3466], ["As", 0.125, 0.125, 0.3053], ["As", 0.375, 0.375, 0.3053], ["As", 0.125, 0.625, 0.3053], ["As", 0.375, 0.875, 0.3053], ["As", 0.625, 0.125, 0.3053], ["As", 0.875, 0.375, 0.3053], ["As", 0.625, 0.625, 0.3053], ["As", 0.875, 0.875, 0.3053], ["Ga", 0.0, 0.0, 0.2617], ["Ga", 0.25, 0.25, 0.2617], ["Ga", 0.0, 0.5, 0.2617], ["Ga", 0.25, 0.75, 0.2617], ["Ga", 0.5, 0.0, 0.2617], ["Ga", 0.75, 0.25, 0.2617], ["Ga", 0.5, 0.5, 0.2617], ["Ga", 0.75, 0.75, 0.2617], ["As", 0.125, 0.375, 0.2181], ["As", 0.375, 0.125, 0.2181], ["As", 0.125, 0.875, 0.2181], ["As", 0.375, 0.625, 0.2181], ["As", 0.625, 0.375, 0.2181], ["As", 0.875, 0.125, 0.2181], ["As", 0.625, 0.875, 0.2181], ["As", 0.875, 0.625, 0.2181], ["Ga", 0.0, 0.25, 0.1745], ["Ga", 0.25, 0.0, 0.1745], ["Ga", 0.0, 0.75, 0.1745], ["Ga", 0.25, 0.5, 0.1745], ["Ga", 0.5, 0.25, 0.1745], ["Ga", 0.75, 0.0, 0.1745], ["Ga", 0.5, 0.75, 0.1745], ["Ga", 0.75, 0.5, 0.1745], ["As", 0.125, 0.125, 0.1308], ["As", 0.375, 0.375, 0.1308], ["As", 0.125, 0.625, 0.1308], ["As", 0.375, 0.875, 0.1308], ["As", 0.625, 0.125, 0.1308], ["As", 0.875, 0.375, 0.1308], ["As", 0.625, 0.625, 0.1308], ["As", 0.875, 0.875, 0.1308], ["Ga", 0.0023, 0.9986, 0.0866], ["Ga", 0.2456, 0.2534, 0.0881], ["Ga", 0.0006, 0.5042, 0.0866], ["Ga", 0.2482, 0.7493, 0.0849], ["Ga", 0.4982, 0.0008, 0.0861], ["Ga", 0.7426, 0.2516, 0.0861], ["Ga", 0.504, 0.4941, 0.0849], ["Ga", 0.7469, 0.7503, 0.0869], ["As", 0.1238, 0.3745, 0.0401], ["As", 0.3709, 0.133, 0.0456], ["As", 0.1105, 0.8609, 0.0413], ["As", 0.3808, 0.6168, 0.0342], ["As", 0.6202, 0.3696, 0.0379], ["As", 0.8717, 0.1273, 0.0421], ["As", 0.6094, 0.862, 0.0394], ["As", 0.865, 0.6189, 0.0452], ["Ga", 0.9469, 0.3004, 0.0039], ["Ga", 0.2357, 0.0091, 0.0087], ["Ga", 0.9618, 0.731, 0.992], ["Ga", 0.2899, 0.4455, 0.9967], ["Ga", 0.4755, 0.2551, 0.9947], ["Ga", 0.7798, 0.9534, 0.0105], ["Ga", 0.5433, 0.6995, 0.9858], ["Ga", 0.7544, 0.4962, 0.9953], ["O", 0.351, 0.324, 0.8461], ["O", 0.7298, 0.6794, 0.7814], ["N", 0.3629, 0.3479, 0.9569], ["Er", 0.2932, 0.2639, 0.6787], ["Er", 0.6076, 0.8192, 0.757], ["O", 0.9257, 0.7631, 0.5414], ["Sc", 0.7644, 0.5179, 0.6723], ["O", 0.8787, 0.5852, 0.6185], ["O", 0.8195, 0.6917, 0.6882], ["Sc", 0.7151, 0.3552, 0.7518], ["O", 0.4363, 0.9462, 0.5661], ["O", 0.8958, 0.3678, 0.4541], ["O", 0.5359, 0.1532, 0.955], ["O", 0.1422, 0.39, 0.9134], ["O", 0.0653, 0.7025, 0.7211], ["O", 0.5478, 0.6795, 0.7137], ["O", 0.4754, 0.7577, 0.807], ["Er", 0.2606, 0.7472, 0.96], ["Er", 0.9484, 0.0349, 0.8453], ["Sc", 0.6279, 0.5503, 0.9054], ["Sc", 0.3986, 0.1632, 0.8177], ["Sc", 0.0262, 0.8939, 0.7465], ["O", 0.011, 0.0359, 0.7844], ["O", 0.484, 0.5699, 0.8695], ["O", 0.1979, 0.3531, 0.6229], ["O", 0.1768, 0.9161, 0.5586], ["Er", 0.0218, 0.7713, 0.4862], ["N", 0.6661, 0.6093, 0.964], ["Sc", 0.9558, 0.4271, 0.5101], ["Er", 0.3105, 0.4647, 0.8924], ["Sc", 0.3406, 0.8924, 0.7977], ["Sc", 0.7726, 0.8113, 0.9186], ["O", 0.1297, 0.8629, 0.6525], ["Sc", 0.7673, 0.9473, 0.6641], ["N", 0.3229, 0.1786, 0.5128], ["Sc", 0.4826, 0.249, 0.9064], ["Sc", 0.307, 0.9933, 0.527], ["Sc", 0.2457, 0.9849, 0.8775], ["Sc", 0.5365, 0.8504, 0.5253], ["Sc", 0.8436, 0.1757, 0.5982], ["Sc", 0.8378, 0.7454, 0.8311], ["O", 0.6414, 0.1924, 0.7539], ["O", 0.4536, 0.4843, 0.7719], ["Sc", 0.7762, 0.6803, 0.5086], ["Sc", 0.7386, 0.7264, 0.6043], ["Er", 0.2151, 0.3091, 0.5566], ["O", 0.6496, 0.9722, 0.7166], ["Er", 0.9626, 0.3039, 0.7012], ["N", 0.9796, 0.6104, 0.8441], ["O", 0.7831, 0.1144, 0.8353], ["O", 0.4904, 0.9998, 0.7887], ["N", 0.9134, 0.9747, 0.7048], ["Er", 0.7953, 0.0211, 0.4878], ["O", 0.3393, 0.9204, 0.9783], ["O", 0.8712, 0.2563, 0.7563], ["Er", 0.0808, 0.7309, 0.8879], ["Sc", 0.3997, 0.7323, 0.8719], ["O", 0.0044, 0.9785, 0.4936], ["O", 0.1257, 0.0972, 0.977], ["O", 0.4031, 0.6638, 0.6025], ["Sc", 0.4526, 0.5155, 0.709], ["Sc", 0.4913, 0.7253, 0.6557], ["O", 0.2605, 0.0498, 0.8207], ["O", 0.081, 0.0894, 0.8918], ["O", 0.2155, 0.6846, 0.4873], ["O", 0.4145, 0.9162, 0.8741], ["N", 0.4641, 0.1588, 0.6692], ["O", 0.6127, 0.3731, 0.9032], ["N", 0.8752, 0.4026, 0.9691], ["Er", 0.9779, 0.4739, 0.9147], ["Er", 0.9328, 0.4398, 0.8092], ["O", 0.9544, 0.7763, 0.7843], ["O", 0.7411, 0.9085, 0.7998], ["O", 0.2262, 0.7996, 0.8375], ["O", 0.8306, 0.0543, 0.5502], ["O", 0.2945, 0.4131, 0.718], ["Er", 0.1906, 0.2144, 0.9308], ["O", 0.1411, 0.4035, 0.5069], ["O", 0.6927, 0.2082, 0.4807], ["Er", 0.0275, 0.4558, 0.617], ["N", 0.8669, 0.8677, 0.9737], ["O", 0.1377, 0.6269, 0.6164], ["N", 0.3145, 0.6353, 0.6863], ["O", 0.8522, 0.4822, 0.7336], ["N", 0.7182, 0.4258, 0.8098], ["Sc", 0.2585, 0.8095, 0.6957], ["O", 0.551, 0.1667, 0.8579], ["Er", 0.7967, 0.0706, 0.7584], ["N", 0.3829, 0.8698, 0.6547], ["O", 0.631, 0.8396, 0.6372], ["Sc", 0.0525, 0.0295, 0.6667], ["Er", 0.5107, 0.9987, 0.6296], ["Sc", 0.508, 0.107, 0.73], ["Er", 0.7695, 0.4407, 0.5822], ["Er", 0.9899, 0.7208, 0.6525], ["O", 0.3366, 0.1159, 0.9077], ["O", 0.8034, 0.5128, 0.5246], ["N", 0.3453, 0.2024, 0.7595], ["N", 0.1421, 0.4902, 0.7795], ["O", 0.7077, 0.0886, 0.6322], ["N", 0.3854, 0.8829, 0.4784], ["N", 0.2655, 0.6463, 0.9024], ["O", 0.8749, 0.8486, 0.6211], ["Sc", 0.1688, 0.5407, 0.7153], ["Er", 0.1169, 0.6735, 0.7973], ["O", 0.9043, 0.3577, 0.867], ["N", 0.8261, 0.3423, 0.6469], ["N", 0.3205, 0.4706, 0.5604], ["O", 0.6515, 0.9308, 0.9074], ["O", 0.4293, 0.4215, 0.6511], ["Sc", 0.2974, 0.5197, 0.6234], ["Er", 0.0173, 0.9694, 0.9417], ["Sc", 0.3053, 0.388, 0.7791], ["N", 0.8316, 0.8238, 0.4667], ["N", 0.5955, 0.3462, 0.5734], ["N", 0.2208, 0.9114, 0.7486], ["O", 0.7231, 0.6785, 0.8764], ["Er", 0.2595, 0.7976, 0.6039], ["Er", 0.6249, 0.9932, 0.8435], ["Er", 0.5122, 0.538, 0.5648], ["O", 0.168, 0.8788, 0.922], ["O", 0.6544, 0.6451, 0.4574], ["Er", 0.9736, 0.9376, 0.5672], ["O", 0.6087, 0.9721, 0.4886], ["O", 0.9837, 0.5856, 0.475], ["O", 0.9831, 0.0845, 0.615], ["N", 0.6412, 0.7216, 0.5492], ["Er", 0.725, 0.2903, 0.8561], ["O", 0.6484, 0.5722, 0.6231], ["Er", 0.5329, 0.2848, 0.5133], ["Sc", 0.2807, 0.5172, 0.5023], ["Sc", 0.1883, 0.0971, 0.7576], ["O", 0.4625, 0.7597, 0.9398], ["Er", 0.4769, 0.9694, 0.9356], ["N", 0.9406, 0.3389, 0.5679], ["Er", 0.5803, 0.5717, 0.808], ["Sc", 0.872, 0.6551, 0.7422], ["N", 0.4714, 0.4684, 0.4941], ["N", 0.1225, 0.1666, 0.7009], ["Er", 0.5824, 0.3047, 0.645], ["N", 0.9162, 0.8677, 0.8818], ["O", 0.0465, 0.4632, 0.682], ["O", 0.627, 0.4238, 0.7001], ["N", 0.0444, 0.6605, 0.9498]]}, "definitions": "The barrier for holes is the channel's valence edge less the insulator's, and that for electrons is the insulator's conduction edge less the channel's. By our own rule, the glass's valence edge passes over one filled level for every 20 anions, which in oxides usually puts it 0.2 to 0.7 eV under the highest, and with nitrogen can put it further. Its conduction edge passes over up to as many empty levels that are spread over fewer than ten atoms.", "run_times": ["r²SCAN and HSE06 on the channel's crystal in our DFT code (8 atoms): 46 s on 16 vCPUs (Intel Xeon).", "melt, quench and vibrations of the glass with PET-MAD, 6 runs (106 atoms): 970 to 2,035 s each on 4 vCPUs (Intel Xeon).", "r²SCAN relaxation of the glass in our DFT code, 6 runs (106 atoms): 357 to 1,225 s each on 16 vCPUs (AMD EPYC, Intel Xeon).", "levels of the glass in our DFT code, once with HSE06 and twice with dielectric-dependent PBE0, 6 runs (106 atoms): 338 to 876 s each on 16 vCPUs (AMD EPYC, Intel Xeon).", "melt and quench of the insulator on the channel with PET-MAD, 10 runs (232 atoms): 722 to 2,014 s each on 16 vCPUs (AMD EPYC, Intel Xeon).", "r²SCAN relaxation of the stack in our DFT code, 10 runs (232 atoms): 380 to 943 s each on 16 vCPUs (AMD EPYC, Intel Xeon)."]}